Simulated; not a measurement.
{"formula": "TlInBrCl", "space_group": "R3m", "property": "electric field gradients and quadrupole couplings", "method": {"name": "r²SCAN+rVV10", "program": "dft", "known_error": "In our tests on 74 crystals, 83 quadrupole couplings of various elements lay typically 10% from the measured ones, and within 25% four times in five, though small ones can be far off."}, "notes": ["The gradients are for atoms at rest. Vzz is the tensor's principal value of largest size. A coupling is the size of eQVzz/h, for the isotope's tabulated quadrupole moment Q (Stone, IAEA, INDC(NDS)-0833, 2021).", "Spin–orbit coupling is left out, which can move the gradients at and beside Tl and In. In our tests it moved some heavy elements' by next to nothing, and Bi's in Bi₂Se₃ by over half.", "We haven't compared a gradient at Tl with measurement, so the known error doesn't cover it.", "The remaining notes are on the crystal's structure and ground state.", "Without spin–orbit coupling, the gap in r²SCAN+rVV10 of a halide of Tl or Pb is typically about 10% too narrow.", "With spin–orbit coupling a gap in r²SCAN+rVV10 is usually too narrow, so it needn't be nearer the real one than the gap without."], "values": {"sites": {"Tl": {"Vzz_1e21_V_per_m2": -4.67, "asymmetry": 0.0}, "In": {"Vzz_1e21_V_per_m2": -1.1, "asymmetry": 0.0, "isotope": "115In", "quadrupole_coupling_size_MHz": 20.5, "highest_NQR_line_MHz": 3.42}, "Br": {"Vzz_1e21_V_per_m2": 2.23, "asymmetry": 0.0, "isotope": "79Br", "quadrupole_coupling_size_MHz": 16.6, "highest_NQR_line_MHz": 8.32}, "Cl": {"Vzz_1e21_V_per_m2": 0.66, "asymmetry": 0.0, "Vzz_axis": "along c", "isotope": "35Cl", "quadrupole_coupling_size_MHz": 1.3, "highest_NQR_line_MHz": 0.649}}}, "structure": {"cell": {"a": 4.361, "c": 24.214}, "sites": [["Tl", "3a", 0, 0, 0], ["In", "3a", 0, 0, 0.1603], ["Br", "3a", 0, 0, 0.5791], ["Cl", "3a", 0, 0, 0.7477]], "relaxed_in": "r²SCAN+rVV10", "starting_structure": "a calculated one from the Alexandria database"}, "ground_state": {"method": "r²SCAN+rVV10", "program": "dft", "energy_above_hull_meV_per_atom": 83, "magnetic_order": "none"}, "notes_on_the_results": {"notes": ["By Löwdin's projections, Cl's p orbital along the axis of Vzz holds 1.80 electrons, and the two across it 1.81 each on average. These counts move charge from anions to cations, so they compare only between sites with like neighbours, and to about 0.03 electron. In our tests an imbalance of under 0.2 electron followed the gradient poorly."]}, "run_times": {"this_property": ["r²SCAN+rVV10 single point with electric field gradients (4 atoms, 338 k-points): 7 s on 4 vCPUs (AMD EPYC).", "r²SCAN+rVV10 single point (4 atoms, 338 k-points): 7 s on 4 vCPUs (AMD EPYC).", "Together these used 56 vCPU-seconds."]}}